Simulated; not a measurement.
{"formula": "Sc6GaTe5", "space_group": "C2/m", "property": "electric field gradients and quadrupole couplings", "method": {"name": "r²SCAN+rVV10", "program": "dft", "known_error": "In our tests on 74 crystals, 83 quadrupole couplings of various elements lay typically 10% from the measured ones, and within 25% four times in five, though small ones can be far off."}, "notes": ["The gradients are for atoms at rest. Vzz is the tensor's principal value of largest size. A coupling is the size of eQVzz/h, for the isotope's tabulated quadrupole moment Q (Stone, IAEA, INDC(NDS)-0833, 2021). A site's number counts its element's sites in the structure's order.", "Spin–orbit coupling is left out, which can move the gradients at and beside Te. In our tests it moved some heavy elements' by next to nothing, and Bi's in Bi₂Se₃ by over half."], "caution": "Some of these results are doubtful; see the notes after them.", "values": {"sites": {"Sc1": {"Vzz_1e21_V_per_m2": -1.72, "asymmetry": 0.03, "isotope": "45Sc", "quadrupole_coupling_size_MHz": 9.14, "highest_NQR_line_MHz": 1.96}, "Sc2": {"Vzz_1e21_V_per_m2": -1.87, "asymmetry": 0.06, "isotope": "45Sc", "quadrupole_coupling_size_MHz": 9.96, "highest_NQR_line_MHz": 2.13}, "Ga": {"Vzz_1e21_V_per_m2": -0.38, "asymmetry": 0.04, "Vzz_axis": "at 52° to its shortest bond (to Sc)", "isotope": "69Ga", "quadrupole_coupling_size_MHz": 1.58, "highest_NQR_line_MHz": 0.789}, "Te1": {"Vzz_1e21_V_per_m2": 6.72, "asymmetry": 0.54}, "Te2": {"Vzz_1e21_V_per_m2": -1.68, "asymmetry": 0.29}, "Te3": {"Vzz_1e21_V_per_m2": -3.65, "asymmetry": 0.2}}}, "structure": {"cell": {"a": 7.14, "b": 12.329, "c": 7.126, "beta": 109.52}, "sites": [["Sc", "4i", 0.2237, 0, 0.763], ["Sc", "8j", 0.2288, 0.1528, 0.2308], ["Ga", "2a", 0, 0, 0], ["Te", "2d", 0, 0.5, 0.5], ["Te", "4g", 0, 0.3353, 0], ["Te", "4h", 0, 0.175, 0.5]], "relaxed_in": "r²SCAN+rVV10", "starting_structure": "a calculated one from the Alexandria database"}, "ground_state": {"method": "r²SCAN+rVV10", "program": "dft", "energy_above_hull_meV_per_atom": 20, "magnetic_order": "none"}, "notes_on_the_results": {"notes": ["At Ga, a coarser mesh of k-points changes the gradient by 5%.", "By Löwdin's projections, Ga's p orbital along the axis of Vzz holds 1.01 electrons, and the two across it 1.01 each on average. These counts move charge from anions to cations, so they compare only between sites with like neighbours, and to about 0.03 electron. In our tests an imbalance of under 0.2 electron followed the gradient poorly.", "At Sc1, Sc2, Te1, Te2 and Te3, a coarser mesh of k-points may change the gradient by up to a quarter, or by 0.04 × 10²¹ V/m² where it is small."]}, "run_times": {"this_property": ["r²SCAN+rVV10 single point with electric field gradients, 2 runs (12 atoms): 17 s (288 k-points) and 30 s (9×9×9 k-mesh) on 16 vCPUs (AMD EPYC).", "r²SCAN+rVV10 single point (12 atoms, 288 k-points): 26 s on 16 vCPUs (AMD EPYC).", "Together these used 19 vCPU-minutes."]}}